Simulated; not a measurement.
{"formula": "ZrNi4Cd", "space_group": "F-43m", "property": "plasma frequency and Fermi velocity", "method": {"name": "r²SCAN", "program": "The DFT code and BoltzTraP2 26.3.1", "known_error": "In our tests on 28 metals, its plasma frequencies missed the measured ones by 13% in the median and were mostly too high, most of all in the magnets Fe and FeSn, at 1.7 and 2.6 times the measured."}, "notes": ["BoltzTraP2 interpolated the bands from 220 irreducible k-points. The sums over the Fermi surface are at 300 K, without spin–orbit coupling. The plasma frequency is Drude's, unscreened. All electrons are taken to have one mean free path λ, which isn't calculated. Correlations that make electrons heavier are left out."], "values": {"plasma_frequency_eV": 2.82, "rms_fermi_velocity_1e5_m_per_s": 2.65, "resistivity_times_mean_free_path_1e-16_ohm_m2": 17.7}, "structure": {"cell": {"a": 6.833}, "sites": [["Zr", "4a", 0, 0, 0], ["Ni", "16e", 0.6245, 0.6245, 0.6245], ["Cd", "4c", 0.25, 0.25, 0.25]], "relaxed_in": "r²SCAN", "starting_structure": "a calculated one, made by putting other elements into a structure from the Materials Project or the Crystallography Open Database and relaxing it with the learned potential PET-OMat"}, "ground_state": {"method": "r²SCAN", "program": "dft", "energy_above_hull_meV_per_atom": 0, "magnetic_order": "none"}, "notes_on_the_results": {"notes": ["On their own k-mesh, these sums have 0.57 states per eV and atom at the Fermi level."]}, "run_times": {"this_property": ["r²SCAN single point with band energies, 5 runs (6 atoms, 8×8×8 k-mesh): from 14 s (bands at 45 k-points) to 38 s (bands at 320 k-points) on 4 vCPUs (Intel Xeon), summing to 2.5 min.", "BoltzTraP2, band interpolation and Boltzmann transport, 3 runs (6 atoms, 6 bands): from 4 s (45 irreducible k-points) to 7 s (220 irreducible k-points) on 4 vCPUs (AMD EPYC), summing to 15 s.", "Together these used 11 vCPU-minutes."]}}